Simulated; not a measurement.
{"formula": "Mn4Si7", "space_group": "P-4c2", "property": "surface energy and band edges", "of": {"face": "(0 0 1)", "termination": "half a plane of Mn, with 2 Si at 0.68 Å beneath it as cut"}, "method": {"name": "r²SCAN on a slab", "program": "dft"}, "notes": ["Those differ slightly, which adds to the error of any difference between the runs, and can by itself fail a check.", "The cut leaves half of one plane on each side, and a face that ends in a whole plane can have very different values.", "The cut breaks 26.8 Mn–Si (2.34 to 2.38 Å) and 6.7 Mn–Mn (2.95 Å) bonds per nm², for the two new faces together.", "The slab is bare and stoichiometric. A learned potential (PET-OMat) chose its cut and starting positions, from which r²SCAN relaxed it, with its middle held.", "The remaining notes are on the crystal's structure and ground state.", "A real form can lie above another if it is made at high pressure or temperature. DFT can also misrank two forms, as r²SCAN puts rutile above anatase, and hcp Co above bcc.", "In an intermetallic compound, boride, carbide or silicide of a transition metal, the gap in r²SCAN can be too wide as well as too narrow.", "r²SCAN can choose the wrong magnetic order, or give one to a crystal that really has none."], "caution": "Some of these results are doubtful; see the notes after them.", "values": {"surface_energy_J_per_m2": null, "ionisation_energy_eV": null, "electron_affinity_eV": null}, "structure": {"cell": {"a": 5.463, "c": 17.193}, "sites": [["Mn", "2a", 0, 0, 0.25], ["Mn", "2c", 0, 0, 0], ["Mn", "4h", 0.5, 0.5, 0.1303], ["Mn", "4i", 0, 0.5, 0.0651], ["Mn", "4i", 0, 0.5, 0.3086], ["Si", "4e", 0.3339, 0.3339, 0.25], ["Si", "8j", 0.1593, 0.3219, 0.6827], ["Si", "8j", 0.1561, 0.1977, 0.3868], ["Si", "8j", 0.2282, 0.3462, 0.9604]], "relaxed_in": "r²SCAN", "starting_structure": "a measured one from the Crystallography Open Database", "slab": {"atoms": 176, "thickness_A": 34.4, "surface_cell": {"a": 7.73, "b": 7.73, "gamma": 90.0}}}, "ground_state": {"method": "r²SCAN", "program": "dft", "energy_above_hull_meV_per_atom": 18, "magnetic_order": "ferrimagnetic"}, "notes_on_the_results": {"notes": ["The slab, or the cell that it's set against, may not have kept the crystal's state of spins and orbitals, since the slab has under a quarter of that cell's gap. So its figures are unreliable, and none is given as a value.", "The remaining notes are on the crystal's structure and ground state.", "The crystal lies 18 meV per atom above another structure of this formula, one from our own calculations in space group C2/m."], "on_the_method": {"known_error": "None applies, since it gives no value."}}, "run_times": {"this_property": ["The learned potential PET-OMat, first guess at the structure, which DFT may not use (44 atoms): 13 s on 4 vCPUs (AMD EPYC).", "The learned potential PET-OMat, screening and relaxations of candidate slabs, 4 runs: from 84 s (at most 96 atoms, 1 face) to 4.9 min (at most 200 atoms, 8 faces) on 16 vCPUs (AMD EPYC), summing to 12 min.", "r²SCAN single point, 20 runs (spin-polarised): from 39 s (44 atoms, 32 k-points) to 12 min (88 atoms, 100 k-points, cell with vacuum) on 16 vCPUs (AMD EPYC), summing to 92 min.", "r²SCAN single point, 7 runs (spin-polarised, cell with vacuum): from 7.7 min (264 atoms, 4 k-points) to 77 min (264 atoms, 20 k-points) on 32 vCPUs, summing to 2.8 h.", "r²SCAN relaxation in a fixed cell, with its SCF unconverged, 4 runs (176 atoms, 3 k-points, spin-polarised, cell with vacuum): from 1.8 h to 4.1 h on 16 vCPUs (AMD EPYC), summing to 12 h.", "r²SCAN relaxation in a fixed cell, out of memory, 2 runs (176 atoms, 3 k-points, spin-polarised, cell with vacuum): 5 s each on 32 vCPUs (AMD EPYC).", "r²SCAN relaxation in a fixed cell (44 atoms, 9 k-points, spin-polarised, cell with vacuum, 12 steps): 10 min on 16 vCPUs (AMD EPYC).", "r²SCAN relaxation in a fixed cell, 2 runs (spin-polarised, cell with vacuum): 3.4 h (176 atoms, 25 k-points, 6 steps) and 4.8 h (132 atoms, 21 k-points, 7 steps) on 32 vCPUs (AMD EPYC).", "r²SCAN relaxation in a fixed cell, 11 runs (spin-polarised, cell with vacuum): from 2.1 min (88 atoms, 25 k-points, 3 steps) to 9.7 min (132 atoms, 21 k-points, 7 steps) on 16 vCPUs (AMD EPYC), summing to 51 min.", "r²SCAN relaxation in a fixed cell, unfinished (88 atoms, 49 k-points, spin-polarised, cell with vacuum): 7.3 h on 16 vCPUs (AMD EPYC).", "HSE06 single point with band energies (44 atoms, 16 k-points, bands at 1 k-point, spin-polarised): 1.8 min on 32 vCPUs (AMD EPYC).", "HSE06 single point (44 atoms, 16 k-points, spin-polarised): 7.8 min on 16 vCPUs (AMD EPYC).", "r²SCAN single point with band energies (44 atoms, 16 k-points, bands at 1 k-point, spin-polarised): 66 s on 4 vCPUs (AMD EPYC).", "HSE06 single point, with its SCF unconverged, 5 runs (88 atoms, spin-polarised, cell with vacuum): from 12 min (9 k-points) to 67 min (8 k-points) on 32 vCPUs (AMD EPYC), summing to 2.2 h.", "HSE06 single point, unfinished, 3 runs (88 atoms, spin-polarised, cell with vacuum): from 5.0 h (9 k-points) to 5.0 h (8 k-points) on 32 vCPUs (AMD EPYC), summing to 15 h.", "r²SCAN single point, 2 runs (40 k-points, spin-polarised, cell with vacuum): 38 min (88 atoms) and 3.6 h (132 atoms) on 32 vCPUs.", "r²SCAN single point (88 atoms, 8 k-points, spin-polarised, cell with vacuum): 15 min on 16 vCPUs (AMD EPYC).", "Together these used 1397 vCPU-hours.", "These runs were for 7 cuts of its faces together."]}}